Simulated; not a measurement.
{"material": "amorphous SiO₂/largely crystalline HfO₂ with an oxide layer of 50% Be and 50% P, at 3.6×10¹⁴ cations/cm²", "family": "thinner and thicker dipole layers between amorphous silica and largely crystalline hafnia", "design": {"dopant": "P", "codopant": "Be", "share": 50, "cations": 4}, "added_cations_1e14_per_cm2": {"Be": 1.81, "P": 1.81}, "method": "Learned potentials made this structure. NEP89 quenched the two films, and PET-MAD relaxed them, and then, with every mass set to 25 u, melted the middle of the stack at 5000 K, held it at 3200 K for 4.5 ps, cooled it to 1400 K in 9 ps and then to 100 K, and relaxed it. r²SCAN at 500 eV (PAW, Γ point, dipole correction) then relaxed it for up to 12 steps, towards 0.12 eV/Å. Atoms tagged 0 stayed where the potentials put them, and those tagged 2 moved as one body. The undoped stacks' and crystalline oxides' values were calculated beforehand in the DFT code, with the same PAW files. A threshold shift is the vacuum step of a blank, which is the same stack with a layer of HfO₂, less this stack's. In trials with P alone, at eight cations a cell, no chain of bonds joined the silica to the hafnia in 3 of 16 cells. The shift of such a cell is that of two separate faces with the oxide between them, and not of a bonded gate stack. The blank's layer has as many cations as this one. What HSE06 adds to the blank is taken from a blank with eight. No cell was tested for whether bonds still join the silica to the hafnia.", "check_against_measurements": "At this dose the method failed its check. With La, Al and Y, mean shifts from the blank were 0.165 V off, where predicting no shift gives 0.166, though the three came out in the measured order. From the stack with no layer, which wasn't the check's zero, they were 0.05 V off. The measured values were interpolated or scaled from other doses, and the other elements and quantities are unchecked at this one. No measured shift was compared for Be. No measured shift was compared for P.", "limits": "There is no silicon channel, gate metal or fixed charge, and the layer was put at the interface by hand. The potentials have no explicit long-range electrostatics. PET-MAD's energies favour large dipoles more than r²SCAN's do, so it probably exaggerates differences between layers. The slab's free faces can set its gap. The melt's height is fixed by an assumed volume for each oxide, which the added thickness mostly repeats.", "note": "This is one small glass. Its step scatters from glass to glass by 0.6 to 1.2 V, depending on the layer, so only the mean of many is a prediction. A state's shares are as the DFT code divides it among the atoms, and another division would give other shares.", "zero_of_the_shifts": "The blank only adds HfO₂ to HfO₂, which should shift nothing, yet its vacuum step lies 0.21 ± 0.05 V from that of the stack with no layer, for an unknown cause. So the zero of these shifts is unsure by about that much, and those from the blank were mostly more negative than the measured ones. This layer's mean shift is negative from the blank and positive from the stack with no layer, so the calculation doesn't show which way it moves a threshold.", "threshold_shift_of_all_cells_V": {"mean": -0.17, "standard_error": 0.089, "cells": 127, "mean_from_the_stack_with_no_layer": 0.041}, "r2SCAN": {"vacuum_step_hafnia_less_silica_eV": -1.385, "slab_gap_eV": 4.266, "highest_filled_state_shares": {"O": 0.96, "Si": 0.0, "Hf": 0.04, "Be": 0.0, "P": 0.0}, "lowest_empty_state_shares": {"O": 0.45, "Si": 0.0, "Hf": 0.54, "Be": 0.0, "P": 0.0}, "threshold_shift_V": 0.468, "largest_force_left_eV_per_angstrom": 0.09, "dopants": {"Be": {"effective_coordination_number": 2.74, "oxygen_bond_angstrom": 1.55, "share_of_its_oxygens_on_Si": 0.5, "share_of_its_oxygens_on_Hf": 0.5}, "P": {"effective_coordination_number": 3.99, "oxygen_bond_angstrom": 1.531, "share_of_its_oxygens_on_Si": 0.12, "share_of_its_oxygens_on_Hf": 0.75}}, "Si_O_Si_bridges": 44, "oxygens_on_one_Si": 8, "O_O_bonds": 0}, "structure_from_the_learned_potentials": {"cell_angstrom": [10.5, 10.5, 28.0], "elements": "O Si O O O O O O Si Si O O O Si O O O Si O O Si O O O Si Si O Si Si Si Si O O O O O O Si Si O Si O Si O O O O O Si Si O O O Si O O O Si O O Si O Si O O Si Si O O O O O Hf O O O Hf O O O O O O O O O Hf O Hf O O O O O O O Hf O O O O O Hf O Hf O O O Hf O Hf Hf Hf O O O Hf O Hf Hf O O O Hf Hf O Hf O Hf O O Hf O O O Hf O Hf Hf Hf O Hf O O O Be P O Be O O O P O O", "tags": "11000011000111110101000110110001100010001001010111000100100101010110100021211122221122221212212211122111121222221212111121122122212211111212211111111111111", "positions_angstrom": [[10.356, 3.97, 12.237], [0.742, 1.169, 9.354], [7.84, 9.416, 5.79], [8.157, 5.403, 7.579], [1.144, 0.239, 6.036], [3.814, 4.537, 5.777], [6.748, 8.783, 10.361], [6.751, 0.954, 9.831], [5.002, 1.686, 6.312], [2.759, 5.348, 6.74], [5.724, 2.92, 5.566], [3.838, 3.039, 14.426], [4.604, 10.132, 10.359], [4.474, 10.39, 11.972], [7.728, 4.968, 11.678], [6.121, 6.895, 12.234], [7.448, 3.324, 9.087], [9.347, 5.165, 11.49], [1.737, 1.59, 8.158], [2.935, 10.057, 12.422], [8.158, 5.497, 5.951], [0.932, 2.723, 5.838], [3.029, 6.828, 6.158], [9.46, 4.983, 9.883], [9.72, 8.219, 11.809], [9.995, 9.21, 8.842], [9.813, 8.508, 10.247], [1.08, 2.886, 11.653], [6.322, 9.556, 6.356], [4.019, 7.942, 6.774], [8.679, 4.283, 8.629], [5.456, 5.688, 10.085], [9.972, 6.607, 11.957], [1.177, 5.092, 6.638], [6.14, 9.698, 7.974], [0.122, 8.522, 5.793], [1.341, 3.662, 14.792], [4.744, 5.787, 8.636], [5.435, 4.437, 6.021], [9.903, 0.354, 8.892], [6.152, 5.415, 11.549], [5.652, 0.36, 5.695], [0.051, 3.935, 6.416], [5.278, 4.248, 12.307], [9.838, 3.474, 7.811], [4.952, 2.984, 10.105], [8.956, 8.503, 7.829], [1.452, 0.124, 10.4], [1.421, 10.472, 12.009], [6.125, 2.36, 9.241], [4.578, 7.365, 8.21], [5.369, 8.294, 5.942], [9.338, 4.465, 5.462], [6.69, 8.38, 11.933], [8.583, 6.984, 5.551], [2.973, 9.179, 6.683], [0.418, 2.489, 10.226], [1.333, 9.26, 6.64], [5.412, 1.902, 7.857], [2.574, 3.422, 11.586], [9.041, 8.372, 6.208], [4.926, 1.365, 12.434], [1.845, 1.586, 6.539], [8.243, 8.504, 12.395], [5.596, 4.886, 7.583], [2.826, 3.889, 15.3], [6.047, 10.017, 9.556], [3.397, 1.702, 6.129], [0.256, 9.352, 12.497], [3.217, 5.222, 8.322], [0.969, 8.95, 8.197], [6.674, 5.241, 5.322], [6.404, 7.785, 22.252], [0.892, 9.767, 15.26], [10.36, 6.047, 22.625], [5.865, 9.806, 17.35], [5.888, 9.649, 15.325], [9.24, 2.498, 19.028], [2.302, 9.543, 22.672], [5.106, 9.534, 22.621], [2.62, 4.288, 20.848], [10.401, 4.299, 20.662], [4.03, 9.576, 19.108], [6.535, 2.009, 17.873], [2.302, 6.037, 22.666], [7.876, 0.789, 20.861], [6.402, 0.786, 22.248], [7.548, 9.539, 22.678], [9.987, 4.291, 18.413], [10.407, 0.79, 20.665], [7.622, 5.676, 16.544], [10.352, 2.55, 22.616], [2.626, 0.788, 20.857], [8.865, 7.864, 16.861], [5.157, 7.78, 20.663], [7.879, 7.793, 20.867], [2.39, 9.372, 16.469], [3.727, 2.345, 18.949], [3.28, 0.793, 17.213], [5.15, 4.285, 20.656], [2.296, 2.542, 22.667], [1.018, 9.768, 18.108], [5.157, 0.753, 18.528], [6.222, 1.228, 15.119], [9.57, 10.498, 14.902], [10.409, 7.804, 20.672], [3.186, 5.412, 15.572], [7.873, 4.294, 20.855], [3.74, 6.037, 21.139], [7.543, 2.539, 22.667], [8.991, 6.043, 21.151], [1.152, 4.291, 22.245], [2.647, 6.101, 17.358], [5.155, 0.781, 20.66], [9.38, 6.108, 18.963], [5.105, 6.03, 22.617], [4.98, 7.904, 18.531], [9.309, 3.577, 16.506], [10.209, 7.954, 18.415], [9.924, 3.656, 14.513], [5.101, 2.538, 22.614], [7.89, 9.683, 14.712], [6.521, 7.724, 15.765], [1.158, 7.793, 22.255], [1.153, 0.792, 22.25], [3.892, 6.209, 18.945], [3.742, 9.538, 21.144], [7.548, 6.036, 22.676], [8.986, 2.543, 21.142], [9.106, 9.552, 19.06], [10.358, 9.551, 22.636], [3.737, 2.539, 21.137], [3.726, 7.843, 16.974], [6.849, 7.304, 18.215], [8.85, 5.205, 14.211], [5.575, 2.677, 13.797], [3.925, 9.695, 15.172], [6.398, 4.287, 22.244], [10.174, 0.686, 18.549], [8.995, 9.543, 21.156], [2.627, 7.79, 20.86], [7.665, 2.198, 16.31], [9.054, 1.87, 14.353], [6.877, 3.683, 15.037], [1.226, 7.492, 17.143], [4.108, 3.406, 11.272], [2.727, 2.116, 17.793], [0.98, 1.472, 12.571], [7.692, 5.012, 15.173], [3.033, 3.255, 16.826], [9.151, 0.744, 16.74], [5.628, 9.392, 12.722], [7.487, 7.163, 16.818], [1.249, 4.846, 17.982], [1.27, 2.068, 18.156]]}, "structure_after_r2SCAN": {"cell_angstrom": [10.5, 10.5, 28.0], "elements": "O Si O O O O O O Si Si O O O Si O O O Si O O Si O O O Si Si O Si Si Si Si O O O O O O Si Si O Si O Si O O O O O Si Si O O O Si O O O Si O O Si O Si O O Si Si O O O O O Hf O O O Hf O O O O O O O O O Hf O Hf O O O O O O O Hf O O O O O Hf O Hf O O O Hf O Hf Hf Hf O O O Hf O Hf Hf O O O Hf Hf O Hf O Hf O O Hf O O O Hf O Hf Hf Hf O Hf O O O Be P O Be O O O P O O", "tags": "11000011000111110101000110110001100010001001010111000100100101010110100021211122221122221212212211122111121222221212111121122122212211111212211111111111111", "positions_angstrom": [[10.313, 4.007, 12.218], [0.734, 1.183, 9.355], [7.84, 9.416, 5.79], [8.157, 5.403, 7.579], [1.144, 0.239, 6.036], [3.814, 4.537, 5.777], [6.739, 8.814, 10.393], [6.773, 0.963, 9.822], [5.002, 1.686, 6.312], [2.759, 5.348, 6.74], [5.724, 2.92, 5.566], [3.789, 3.369, 14.49], [4.615, 10.203, 10.37], [4.466, 10.45, 11.986], [7.707, 4.972, 11.646], [6.14, 6.927, 12.239], [7.448, 3.324, 9.087], [9.327, 5.195, 11.464], [1.737, 1.59, 8.158], [2.93, 10.1, 12.412], [8.158, 5.497, 5.951], [0.932, 2.723, 5.838], [3.029, 6.828, 6.158], [9.45, 5.01, 9.863], [9.719, 8.243, 11.81], [9.995, 9.21, 8.842], [9.762, 8.529, 10.244], [1.034, 2.901, 11.656], [6.322, 9.556, 6.356], [4.019, 7.942, 6.774], [8.679, 4.283, 8.629], [5.455, 5.709, 10.077], [9.96, 6.629, 11.923], [1.177, 5.092, 6.638], [6.14, 9.698, 7.974], [0.122, 8.522, 5.793], [1.234, 3.86, 14.696], [4.744, 5.787, 8.636], [5.435, 4.437, 6.021], [9.903, 0.354, 8.892], [6.146, 5.459, 11.538], [5.652, 0.36, 5.695], [0.051, 3.935, 6.416], [5.224, 4.32, 12.275], [9.838, 3.474, 7.811], [4.955, 2.972, 10.121], [8.956, 8.503, 7.829], [1.461, 0.153, 10.396], [1.412, 10.49, 12.006], [6.125, 2.362, 9.241], [4.578, 7.365, 8.21], [5.369, 8.294, 5.942], [9.338, 4.465, 5.462], [6.691, 8.428, 11.972], [8.583, 6.984, 5.551], [2.973, 9.179, 6.683], [0.39, 2.507, 10.217], [1.333, 9.26, 6.64], [5.412, 1.902, 7.857], [2.539, 3.423, 11.58], [9.041, 8.372, 6.208], [4.898, 1.411, 12.538], [1.845, 1.586, 6.539], [8.25, 8.55, 12.43], [5.596, 4.886, 7.583], [2.682, 4.228, 15.233], [6.051, 10.034, 9.561], [3.397, 1.702, 6.129], [0.31, 9.317, 12.453], [3.217, 5.222, 8.322], [0.969, 8.95, 8.197], [6.674, 5.241, 5.322], [6.08, 8.188, 22.193], [0.684, 10.146, 15.221], [10.036, 6.449, 22.566], [5.635, 10.126, 17.38], [5.699, 9.969, 15.331], [8.927, 2.89, 18.95], [1.978, 9.945, 22.614], [4.783, 9.937, 22.563], [2.297, 4.69, 20.79], [10.077, 4.701, 20.603], [3.703, 9.954, 19.031], [6.221, 2.415, 17.896], [1.979, 6.44, 22.608], [7.553, 1.191, 20.802], [6.079, 1.188, 22.19], [7.225, 9.942, 22.62], [9.736, 4.699, 18.387], [10.084, 1.192, 20.606], [7.47, 6.005, 16.447], [10.029, 2.952, 22.557], [2.302, 1.19, 20.798], [8.587, 8.236, 16.845], [4.834, 8.182, 20.605], [7.555, 8.195, 20.809], [2.166, 9.764, 16.434], [3.428, 2.731, 18.919], [3.013, 1.23, 17.128], [4.826, 4.687, 20.597], [1.973, 2.944, 22.608], [0.756, 10.177, 18.061], [4.856, 1.122, 18.474], [6.104, 1.53, 15.25], [9.322, 10.823, 14.905], [10.085, 8.206, 20.614], [2.914, 5.79, 15.454], [7.549, 4.696, 20.797], [3.417, 6.439, 21.08], [7.22, 2.942, 22.608], [8.667, 6.445, 21.093], [0.829, 4.694, 22.186], [2.392, 6.484, 17.26], [4.832, 1.184, 20.602], [9.096, 6.508, 18.91], [4.782, 6.433, 22.558], [4.711, 8.282, 18.476], [9.157, 3.921, 16.48], [9.952, 8.348, 18.372], [9.799, 3.914, 14.507], [4.778, 2.94, 22.556], [7.671, 9.988, 14.625], [6.28, 8.034, 15.722], [0.835, 8.195, 22.196], [0.83, 1.194, 22.191], [3.578, 6.611, 18.888], [3.418, 9.941, 21.085], [7.225, 6.438, 22.618], [8.662, 2.945, 21.083], [8.842, 9.944, 19.008], [10.035, 9.953, 22.577], [3.413, 2.941, 21.079], [3.497, 8.204, 16.897], [6.55, 7.542, 18.146], [8.765, 5.468, 14.148], [5.474, 2.858, 13.818], [3.746, 10.106, 15.174], [6.075, 4.689, 22.185], [9.918, 1.079, 18.511], [8.671, 9.945, 21.097], [2.303, 8.193, 20.802], [7.459, 2.596, 16.414], [8.893, 2.169, 14.306], [6.757, 3.978, 14.983], [0.991, 7.903, 17.106], [4.065, 3.443, 11.24], [2.461, 2.541, 17.738], [0.928, 1.484, 12.558], [7.578, 5.31, 15.082], [2.805, 3.712, 16.82], [8.865, 1.086, 16.727], [5.586, 9.421, 12.729], [7.242, 7.47, 16.773], [0.984, 5.285, 17.961], [0.996, 2.495, 18.077]]}, "run_times": ["melt and quench of 2 cells with the learned potential PET-MAD, 64 runs (155 atoms): 3,953 to 5,178 s each on 4 vCPUs (AMD EPYC).", "r²SCAN relaxation, 128 runs (155 atoms): 99 to 904 s each on 16 vCPUs (AMD EPYC, Intel Xeon).", "HSE06 single point, 3 runs (155 atoms): 358 to 512 s each on 16 vCPUs (AMD EPYC)."]}